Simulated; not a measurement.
{"property": "the formation energy of a kink in a step, from a kinked vicinal face", "crystal": "fcc Pt", "terrace": "(111)", "step": "the A step (close-packed, with a square microfacet)", "kinked_faces": "(9 7 13)", "series": ["Kinks in the A step (close-packed, with a square microfacet) on Pt(111), by the kinks' spacing", "Kinks every 2.5 periods in the A step (close-packed, with a square microfacet) between the (111) terraces of fcc crystals, by the crystal"], "method": "Plane-wave PAW DFT in VASP 6.6.1, in r²SCAN+rVV10, PBEsol, RPBE and LDA, with the dataset Pt (made for PBE), a cutoff of 400 eV and 0.3 eV of first-order Methfessel–Paxton smearing, from which the energies are extrapolated to none. In rVV10, b is 11.95. PBEsol relaxed the atoms, keeping their symmetry, until no force passed 0.008 eV/Å, with rough real-space projectors and at least 12 k-points in the whole zone. Each method's energy is a single point on that structure, stretched to the method's own bulk lattice, on at least 58 k-points in PBEsol and as dense a mesh in the others. Each slab's energy includes a small correction for the truncation of its Ewald sum. The runs have no spin. There is no spin–orbit, zero-point or thermal term. No reconstruction was tried, though some real faces and edges have one.", "definitions": "At a kink a step moves sideways by one row of atoms. Its energy is that of a vicinal face with regularly kinked steps, less that of its terraces, from flat slabs, and less that of the same length of straight step, from a vicinal face with nearly the same terraces' width and thickness. It includes the kinks' interaction at this spacing. The distance between thermal kinks is an estimate for independent single kinks with no vibrational entropy: a × (1 + exp(ε/kT)/2), where a is the spacing of the edge's atoms and ε is the kink's energy. Each slab was cut from the bulk crystal with a centre of inversion, so that its two faces are alike, and no atom is held. Lengths are in Å, and atoms are listed from the outermost in. Neighbours are those within 3.32 Å as cut. An atom's move and the mean change in its distances to them are from the slab as cut. Its d centre is the mean energy of its filled d states, relative to the Fermi level.", "kink_energy_meV": {"r²SCAN+rVV10": 193, "PBEsol": 208, "RPBE": 153, "LDA": 221}, "changes_in_PBEsol's_kink_energy_in_numerical_checks": {"slabs about 12.5 Å thick in place of 18": "-7 meV (3%)", "a k-mesh about 1.25 times as coarse each way": "+3 meV (1%)", "slabs about 24 Å thick in place of 18": "-15 meV (7%)"}, "trial_with_spin": "In r²SCAN+rVV10, on the relaxation's k-mesh and begun with 1 μB on each transition-metal atom, the thinner kinked slab kept no moment over 0.05 μB.", "mean_distance_between_thermal_kinks_nm": {"25 °C": {"r²SCAN+rVV10": 250.0, "PBEsol": 460.0, "RPBE": 53.0, "LDA": 740.0}, "200 °C": {"r²SCAN+rVV10": 16.0, "PBEsol": 23.0, "RPBE": 6.1, "LDA": 31.0}, "400 °C": {"r²SCAN+rVV10": 4.1, "PBEsol": 5.3, "RPBE": 2.2, "LDA": 6.5}}, "straight_step's_energy_at_this_thickness_meV_per_period": {"r²SCAN+rVV10": 364, "PBEsol": 383, "RPBE": 266, "LDA": 406}, "in_PBEsol": {"kinked_slabs": [{"kinks'_spacing_ang": 6.9, "terraces'_mean_width_ang": 9.3, "missing_neighbours_per_kink_beyond_the_straight_step's": 1.0, "fall_in_the_kink's_energy_by_relaxation_meV": 114, "face": "(9 7 13)", "atoms": {"Pt": 77}, "thickness_in_the_terrace's_layers": 8.0, "cell_ang": [[7.327, 0.0, 0.0], [1.57, 9.05, 0.0], [0.0, 0.0, 29.2]], "upper_face's_atoms_that_lack_neighbours": ["Pt at 5.77 5.94 22.99; 6 neighbours; moved by +0.01 -0.27 -0.22; bonds -3.9%; d centre -2.54 eV", "Pt at 0.98 5.13 22.79; 7 neighbours; moved by -0.06 -0.19 -0.19; bonds -2.6%; d centre -2.64 eV", "Pt at 3.60 4.33 22.63; 8 neighbours; moved by -0.06 -0.12 -0.12; bonds -1.2%; d centre -2.71 eV", "Pt at 6.23 3.41 22.47; 9 neighbours; moved by -0.05 -0.16 -0.05; bonds -0.7%; d centre -2.83 eV", "Pt at 1.55 2.59 22.26; 9 neighbours; moved by -0.02 -0.10 -0.04; bonds -0.8%; d centre -2.85 eV", "Pt at 4.15 1.72 22.09; 9 neighbours; moved by -0.04 -0.09 +0.02; bonds -0.6%; d centre -2.81 eV", "Pt at 6.75 0.87 21.89; 9 neighbours; moved by -0.05 -0.06 +0.04; bonds -0.8%; d centre -2.82 eV", "Pt at 2.04 0.05 21.69; 9 neighbours; moved by -0.06 -0.01 +0.07; bonds -0.7%; d centre -2.79 eV", "Pt at 6.24 8.19 21.58; 10 neighbours; moved by -0.04 -0.04 +0.18; bonds +0.7%; d centre -2.86 eV", "Pt at 1.52 7.35 21.35; 10 neighbours; moved by -0.05 +0.00 +0.18; bonds +0.7%; d centre -2.85 eV", "Pt at 4.08 6.53 21.05; 11 neighbours; moved by -0.11 +0.05 +0.10; bonds +0.3%; d centre -3.12 eV"]}], "straight_slab": {"terraces'_width_ang": 8.8, "face": "(335)", "atoms": {"Pt": 29}, "thickness_in_the_terrace's_layers": 7.9, "cell_ang": [[2.769, 0.0, 0.0], [1.385, 9.08, 0.0], [0.0, 0.0, 28.7]], "upper_face's_atoms_that_lack_neighbours": ["Pt at 1.38 5.07 22.51; 7 neighbours; moved by +0.00 -0.21 -0.21; bonds -2.2%; d centre -2.61 eV", "Pt at 2.77 2.81 22.06; 9 neighbours; moved by +0.00 -0.15 -0.05; bonds -0.7%; d centre -2.84 eV", "Pt at 1.38 0.56 21.57; 9 neighbours; moved by +0.00 -0.07 +0.05; bonds -0.7%; d centre -2.84 eV", "Pt at 1.38 7.37 21.09; 10 neighbours; moved by +0.00 -0.02 +0.17; bonds +0.7%; d centre -2.83 eV"]}}, "bulk_lattices_ang": {"r²SCAN+rVV10": {"a": 3.935}, "PBEsol": {"a": 3.917}, "RPBE": {"a": 3.991}, "LDA": {"a": 3.902}}, "run_times": ["r²SCAN+rVV10 fit of a bulk lattice, in VASP (1 atoms): 153 s on 16 vCPUs (AMD EPYC).", "PBEsol fit of a bulk lattice, in VASP (1 atoms): 38 s on 16 vCPUs (AMD EPYC).", "RPBE fit of a bulk lattice, in VASP (1 atoms): 43 s on 16 vCPUs (AMD EPYC).", "LDA fit of a bulk lattice, in VASP (1 atoms): 37 s on 16 vCPUs (AMD EPYC).", "PBEsol relaxation of a slab, in VASP, 10 runs (4 to 29 atoms): 54 to 828 s each on 16 vCPUs (AMD EPYC, Intel Xeon).", "r²SCAN+rVV10 single point of a slab, in VASP, 9 runs (4 to 29 atoms): 139 to 1,878 s each on 16 vCPUs (AMD EPYC, Intel Xeon).", "PBEsol relaxation of a slab, in VASP, 4 runs (39 to 103 atoms): 724 to 6,594 s each on 32 vCPUs (AMD EPYC, Intel Xeon).", "r²SCAN+rVV10 single point of a slab, in VASP, 2 runs (53 to 77 atoms): 933 to 8,766 s each on 32 vCPUs (Intel Xeon).", "PBEsol single point of a slab, in VASP, 11 runs (4 to 29 atoms): 28 to 697 s each on 16 vCPUs (AMD EPYC, Intel Xeon).", "PBEsol single point of a slab, in VASP, 5 runs (39 to 103 atoms): 674 to 11,540 s each on 32 vCPUs (AMD EPYC, Intel Xeon).", "RPBE single point of a slab, in VASP, 9 runs (4 to 29 atoms): 38 to 759 s each on 16 vCPUs (AMD EPYC, Intel Xeon).", "RPBE single point of a slab, in VASP (77 atoms): 5,715 s on 32 vCPUs (AMD EPYC).", "LDA single point of a slab, in VASP, 9 runs (4 to 29 atoms): 36 to 970 s each on 16 vCPUs (AMD EPYC, Intel Xeon).", "LDA single point of a slab, in VASP (77 atoms): 4,883 s on 32 vCPUs (AMD EPYC)."]}